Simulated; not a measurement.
{"material": "amorphous SiO₂/largely crystalline HfO₂ with an oxide layer of 75% Sc and 25% Mo", "family": "dipole layers between amorphous silica and largely crystalline hafnia", "design": {"dopant": "Sc", "codopant": "Mo", "share": 25}, "added_cations_1e14_per_cm2": {"Mo": 1.81, "Sc": 5.44}, "method": "Learned potentials made this structure. NEP89 quenched the two films, and PET-MAD relaxed them, and then, with every mass set to 25 u, melted the middle of the stack at 5000 K, held it at 3200 K for 4.5 ps, cooled it to 1400 K in 9 ps and then to 100 K, and relaxed it. r²SCAN at 500 eV (PAW, Γ point, dipole correction) then relaxed it for up to 12 steps, towards 0.12 eV/Å. Atoms tagged 0 stayed where the potentials put them, and those tagged 2 moved as one body. The undoped stacks' and crystalline oxides' values were calculated beforehand in the DFT code, with the same PAW files. A threshold shift is the vacuum step of a blank, which is the same stack with a layer of HfO₂, less this stack's.", "check_against_measurements": "This method missed its check: for six elements, differences between mean shifts were 0.32 V off, where 0.25 was allowed and predicting no change gives 0.44. That supports a large change's direction, and not its size. The other quantities are unchecked. No measured shift was compared for Mo. Measured with Sc alone, in other stacks: −0.05 V for a whole film of its oxide, with fixed charge taken out (Adachi et al., ECS Transactions 11(4), 157, 2007).", "limits": "There is no silicon channel, gate metal or fixed charge, and the layer was put at the interface by hand. The potentials have no explicit long-range electrostatics. PET-MAD's energies favour large dipoles more than r²SCAN's do, so it probably exaggerates differences between layers. The slab's free faces can set its gap. The melt's height is fixed by an assumed volume for each oxide, which the added thickness mostly repeats.", "note": "This is one small glass. Its step scatters from glass to glass by 0.6 to 1.2 V, depending on the layer, so only the mean of many is a prediction. A state's shares are as the DFT code divides it among the atoms, and another division would give other shares.", "zero_of_the_shifts": "The blank only adds HfO₂ to HfO₂, which should shift nothing, yet its vacuum step lies 0.26 ± 0.05 V from that of the stack with no layer, for an unknown cause. So the zero of these shifts is unsure by about that much, and those from the blank were mostly more negative than the measured ones. This layer's mean shift is negative from the blank and positive from the stack with no layer, so the calculation doesn't show which way it moves a threshold.", "threshold_shift_of_all_cells_V": {"mean": -0.052, "standard_error": 0.078, "cells": 125, "mean_from_the_stack_with_no_layer": 0.204}, "r2SCAN": {"vacuum_step_hafnia_less_silica_eV": -0.922, "slab_gap_eV": 3.232, "highest_filled_state_shares": {"O": 0.95, "Si": 0.0, "Hf": 0.04, "Sc": 0.0, "Mo": 0.0}, "lowest_empty_state_shares": {"O": 0.39, "Si": 0.01, "Hf": 0.01, "Sc": 0.08, "Mo": 0.51}, "threshold_shift_V": -0.044, "largest_force_left_eV_per_angstrom": 0.095, "dopants": {"Mo": {"effective_coordination_number": 3.92, "oxygen_bond_angstrom": 1.762, "share_of_its_oxygens_on_Si": 0.12, "share_of_its_oxygens_on_Hf": 0.25}, "Sc": {"effective_coordination_number": 4.66, "oxygen_bond_angstrom": 2.058, "share_of_its_oxygens_on_Si": 0.27, "share_of_its_oxygens_on_Hf": 0.5}}, "Si_O_Si_bridges": 45, "oxygens_on_one_Si": 6, "O_O_bonds": 0}, "HSE06_on_that_structure": {"vacuum_step_hafnia_less_silica_eV": -0.972, "slab_gap_eV": 4.321}, "structure_from_the_learned_potentials": {"cell_angstrom": [10.5, 10.5, 29.0], "elements": "O Si Si Si O O O Si O O O O O O O Si O O Si Si O O Si O O Si O O Si O Si O Si O Si O O O Si O O O O O Si Si O O O Si O O O O Si O O Si O O O O O Si O Si O Si Si Si O O O O Hf O O O Hf Hf O Hf O Hf Hf O O Hf O O O O Hf O O O O Hf Hf O O O Hf O O Hf O O O O Hf O Hf Hf O O Hf Hf Hf O O O O O O O O O Hf O O Hf Hf Hf Hf O O O O Hf O O O O O Sc O Mo Sc O O O Sc O O O Sc O O O O O Mo Sc Sc O O", "tags": "00010101100101010011101101110001011110000001000010010101011110101100010112121211111222221212111212222222112122211212121121221211112122121122211111111111111111111111111", "positions_angstrom": [[7.743, 0.365, 5.449], [9.655, 6.299, 8.068], [7.18, 1.645, 6.324], [9.611, 6.028, 10.978], [1.966, 5.513, 5.651], [2.42, 3.422, 9.542], [10.245, 7.582, 7.283], [2.354, 9.763, 10.239], [2.681, 0.855, 10.383], [6.762, 8.245, 5.255], [7.498, 1.3, 7.902], [9.685, 3.064, 12.889], [8.402, 5.485, 7.417], [6.046, 9.867, 12.157], [0.429, 5.288, 7.99], [9.098, 1.628, 13.356], [3.124, 0.401, 6.676], [3.268, 7.054, 7.414], [10.463, 9.612, 12.449], [4.733, 6.173, 11.136], [8.284, 6.118, 11.868], [9.973, 4.476, 5.698], [7.042, 5.489, 12.696], [6.502, 4.139, 16.519], [5.882, 6.712, 7.242], [1.791, 5.783, 12.336], [8.882, 9.268, 11.996], [7.388, 10.206, 10.0], [1.796, 0.036, 7.546], [5.55, 1.588, 6.125], [4.544, 6.226, 8.0], [0.996, 9.471, 11.159], [3.195, 3.532, 8.092], [9.342, 6.769, 9.576], [0.139, 3.45, 11.68], [1.45, 4.18, 12.37], [9.907, 4.472, 10.677], [1.057, 1.199, 8.44], [6.973, 10.341, 8.451], [4.412, 6.795, 5.115], [4.245, 4.676, 7.618], [9.366, 8.758, 5.263], [4.045, 2.17, 8.201], [5.735, 5.08, 11.784], [7.913, 9.271, 5.844], [8.308, 4.665, 6.02], [7.144, 5.593, 5.216], [2.264, 9.379, 8.591], [0.493, 2.17, 10.798], [2.872, 6.86, 5.836], [5.365, 10.351, 8.093], [4.738, 6.2, 9.552], [7.734, 9.245, 7.492], [3.666, 9.1, 10.876], [6.051, 6.814, 5.63], [10.341, 0.604, 13.079], [7.751, 3.126, 5.994], [7.55, 10.215, 11.628], [8.742, 1.79, 14.917], [0.558, 8.8, 13.754], [2.049, 6.12, 13.904], [1.903, 3.441, 7.08], [0.486, 6.56, 11.718], [0.908, 4.65, 6.557], [3.169, 6.05, 11.545], [4.78, 8.846, 12.05], [0.64, 10.018, 6.574], [0.274, 8.526, 6.083], [4.538, 0.976, 7.243], [1.688, 1.96, 9.75], [1.712, 7.989, 5.445], [7.885, 1.141, 12.357], [4.58, 4.608, 14.663], [2.099, 5.796, 22.063], [9.894, 2.348, 19.757], [10.072, 2.301, 21.857], [0.481, 9.167, 18.194], [2.1, 9.297, 22.066], [4.621, 2.308, 19.803], [4.406, 5.792, 19.801], [5.162, 1.502, 15.012], [9.783, 5.782, 19.733], [6.831, 9.502, 14.825], [3.565, 9.295, 23.464], [6.23, 0.552, 22.362], [7.345, 2.304, 22.064], [4.817, 5.802, 21.88], [6.23, 7.55, 22.362], [6.282, 7.294, 16.501], [4.86, 0.549, 23.836], [0.594, 0.51, 16.474], [7.675, 4.052, 23.88], [9.717, 9.262, 19.779], [8.344, 9.287, 18.127], [0.681, 4.097, 20.167], [7.342, 9.302, 22.067], [6.754, 6.765, 13.743], [3.565, 2.295, 23.464], [8.822, 2.301, 23.444], [10.114, 7.551, 23.811], [7.674, 0.553, 23.879], [10.07, 5.8, 21.857], [3.564, 5.796, 23.462], [4.817, 9.301, 21.881], [0.674, 7.562, 20.178], [1.772, 0.393, 18.343], [2.417, 7.545, 23.88], [6.014, 2.204, 18.347], [2.417, 4.046, 23.88], [4.86, 7.547, 23.837], [0.985, 0.546, 22.345], [5.878, 9.383, 18.337], [1.931, 7.565, 18.439], [0.985, 4.045, 22.342], [3.368, 7.55, 20.021], [2.417, 0.545, 23.885], [7.171, 4.06, 18.482], [8.822, 5.8, 23.444], [1.808, 4.217, 18.034], [0.863, 2.357, 18.311], [10.115, 4.047, 23.813], [8.62, 7.558, 20.02], [10.112, 0.55, 23.812], [4.86, 4.049, 23.838], [5.903, 7.548, 20.203], [4.818, 2.302, 21.881], [5.938, 0.528, 20.271], [3.252, 1.401, 17.212], [4.452, 9.344, 19.749], [0.64, 5.867, 18.215], [2.1, 2.294, 22.066], [7.128, 7.552, 18.576], [0.984, 7.547, 22.342], [8.821, 9.3, 23.444], [7.184, 0.501, 18.631], [7.344, 5.801, 22.065], [8.304, 5.824, 18.238], [5.928, 4.03, 20.234], [7.675, 7.55, 23.879], [6.23, 4.051, 22.363], [10.07, 9.3, 21.857], [3.409, 3.919, 19.479], [0.68, 0.478, 20.124], [1.614, 7.9, 16.264], [5.51, 7.515, 11.525], [2.356, 8.138, 14.39], [5.803, 5.728, 18.393], [7.236, 7.89, 15.097], [4.827, 5.322, 16.552], [3.256, 6.065, 17.991], [8.647, 0.583, 19.994], [8.667, 3.974, 19.915], [2.396, 4.212, 14.87], [2.485, 2.236, 14.42], [8.947, 7.893, 15.547], [4.002, 8.521, 13.397], [0.059, 9.097, 16.105], [7.37, 4.203, 13.553], [8.633, 2.242, 17.955], [3.014, 10.055, 15.128], [3.275, 4.012, 16.652], [3.386, 0.714, 19.771], [3.48, 1.18, 15.45], [10.071, 2.243, 16.394], [6.137, 3.346, 14.765], [3.04, 9.283, 18.232], [0.793, 3.854, 16.154]]}, "structure_after_r2SCAN": {"cell_angstrom": [10.5, 10.5, 29.0], "elements": "O Si Si Si O O O Si O O O O O O O Si O O Si Si O O Si O O Si O O Si O Si O Si O Si O O O Si O O O O O Si Si O O O Si O O O O Si O O Si O O O O O Si O Si O Si Si Si O O O O Hf O O O Hf Hf O Hf O Hf Hf O O Hf O O O O Hf O O O O Hf Hf O O O Hf O O Hf O O O O Hf O Hf Hf O O Hf Hf Hf O O O O O O O O O Hf O O Hf Hf Hf Hf O O O O Hf O O O O O Sc O Mo Sc O O O Sc O O O Sc O O O O O Mo Sc Sc O O", "tags": "00010101100101010011101101110001011110000001000010010101011110101100010112121211111222221212111212222222112122211212121121221211112122121122211111111111111111111111111", "positions_angstrom": [[7.743, 0.365, 5.449], [9.655, 6.299, 8.068], [7.18, 1.645, 6.324], [9.614, 5.969, 10.974], [1.966, 5.513, 5.651], [2.424, 3.407, 9.545], [10.245, 7.582, 7.283], [2.32, 9.742, 10.24], [2.686, 0.828, 10.379], [6.762, 8.245, 5.255], [7.498, 1.3, 7.902], [9.596, 3.04, 12.851], [8.402, 5.485, 7.417], [5.959, 9.85, 12.114], [0.429, 5.288, 7.99], [8.978, 1.603, 13.282], [3.124, 0.401, 6.676], [3.268, 7.054, 7.414], [10.378, 9.604, 12.409], [4.726, 6.13, 11.14], [8.326, 5.974, 11.931], [9.973, 4.476, 5.698], [7.03, 5.347, 12.687], [6.085, 4.091, 16.449], [5.882, 6.712, 7.242], [1.778, 5.748, 12.346], [8.803, 9.231, 11.975], [7.36, 10.156, 9.982], [1.796, 0.036, 7.546], [5.55, 1.588, 6.125], [4.544, 6.226, 8.0], [0.939, 9.478, 11.138], [3.195, 3.532, 8.092], [9.319, 6.732, 9.585], [0.108, 3.404, 11.679], [1.397, 4.139, 12.423], [9.94, 4.425, 10.633], [1.057, 1.199, 8.44], [6.973, 10.341, 8.451], [4.412, 6.795, 5.115], [4.245, 4.676, 7.618], [9.366, 8.758, 5.263], [4.045, 2.17, 8.201], [5.778, 5.024, 11.671], [7.913, 9.271, 5.844], [8.308, 4.665, 6.02], [7.144, 5.593, 5.216], [2.264, 9.379, 8.591], [0.515, 2.128, 10.821], [2.872, 6.86, 5.836], [5.365, 10.351, 8.093], [4.702, 6.256, 9.556], [7.734, 9.245, 7.492], [3.608, 9.03, 10.863], [6.051, 6.814, 5.63], [10.238, 0.594, 13.026], [7.751, 3.126, 5.994], [7.472, 10.172, 11.603], [8.526, 1.675, 14.813], [0.437, 8.784, 13.719], [1.951, 6.106, 13.916], [1.903, 3.441, 7.08], [0.501, 6.517, 11.673], [0.908, 4.65, 6.557], [3.177, 5.934, 11.58], [4.69, 8.821, 12.072], [0.64, 10.018, 6.574], [0.274, 8.526, 6.083], [4.538, 0.976, 7.243], [1.698, 1.943, 9.756], [1.712, 7.989, 5.445], [7.805, 1.13, 12.243], [4.262, 4.477, 14.548], [1.462, 5.704, 22.011], [9.333, 2.274, 19.694], [9.435, 2.209, 21.804], [-0.06, 9.085, 18.097], [1.463, 9.204, 22.014], [4.039, 2.203, 19.728], [3.848, 5.692, 19.731], [4.912, 1.452, 15.287], [9.239, 5.689, 19.674], [6.627, 9.365, 14.713], [2.928, 9.203, 23.411], [5.593, 0.46, 22.309], [6.708, 2.211, 22.012], [4.18, 5.709, 21.827], [5.593, 7.458, 22.31], [5.881, 7.22, 16.42], [4.223, 0.457, 23.784], [0.284, 0.455, 16.412], [7.039, 3.96, 23.828], [9.152, 9.168, 19.698], [7.769, 9.194, 18.102], [0.073, 4.009, 20.143], [6.705, 9.21, 22.014], [6.69, 6.59, 13.745], [2.928, 2.203, 23.411], [8.185, 2.208, 23.392], [9.477, 7.458, 23.759], [7.037, 0.461, 23.827], [9.434, 5.707, 21.804], [2.927, 5.703, 23.409], [4.18, 9.209, 21.828], [0.079, 7.479, 20.108], [1.254, 0.327, 18.351], [1.78, 7.453, 23.827], [5.495, 2.139, 18.309], [1.78, 3.953, 23.827], [4.224, 7.455, 23.784], [0.348, 0.453, 22.292], [5.309, 9.286, 18.294], [1.392, 7.474, 18.389], [0.348, 3.953, 22.289], [2.782, 7.441, 19.968], [1.78, 0.453, 23.832], [6.622, 3.974, 18.45], [8.185, 5.707, 23.392], [1.359, 4.154, 17.903], [0.349, 2.308, 18.266], [9.479, 3.955, 23.76], [8.04, 7.471, 19.984], [9.476, 0.458, 23.76], [4.224, 3.957, 23.785], [5.304, 7.44, 20.146], [4.181, 2.21, 21.828], [5.347, 0.441, 20.207], [2.826, 1.42, 17.362], [3.888, 9.245, 19.712], [0.131, 5.754, 18.158], [1.463, 2.202, 22.013], [6.58, 7.464, 18.552], [0.348, 7.454, 22.289], [8.184, 9.208, 23.392], [6.628, 0.413, 18.587], [6.707, 5.709, 22.012], [7.772, 5.741, 18.199], [5.32, 3.949, 20.178], [7.038, 7.458, 23.826], [5.593, 3.959, 22.31], [9.433, 9.208, 21.804], [2.835, 3.821, 19.412], [0.084, 0.389, 20.061], [1.277, 7.829, 16.214], [5.439, 7.469, 11.63], [2.213, 8.126, 14.431], [5.266, 5.636, 18.32], [6.987, 7.766, 15.105], [4.426, 5.278, 16.428], [2.726, 5.975, 17.92], [8.067, 0.499, 19.946], [8.081, 3.878, 19.871], [2.083, 4.062, 14.764], [2.262, 2.053, 14.455], [8.671, 7.778, 15.627], [3.864, 8.558, 13.408], [-0.224, 9.049, 15.976], [7.2, 4.032, 13.547], [8.149, 2.146, 17.884], [2.874, 9.94, 15.358], [2.903, 3.954, 16.561], [2.8, 0.607, 19.815], [3.21, 1.115, 15.623], [9.694, 2.16, 16.377], [5.819, 3.268, 14.708], [2.492, 9.215, 18.218], [0.442, 3.736, 16.039]]}, "run_times": ["melt and quench of 2 cells with the learned potential PET-MAD, 64 runs (167 atoms): 2,486 to 5,265 s each on 4 vCPUs (AMD EPYC, Intel Xeon).", "r²SCAN relaxation, 127 runs (167 atoms): 100 to 968 s each on 16 vCPUs (AMD EPYC, Intel Xeon).", "HSE06 single point, 4 runs (167 atoms): 435 to 449 s each on 16 vCPUs (AMD EPYC)."]}